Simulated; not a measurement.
{"formula": "LiPd2Ge", "space_group": "Fm-3m", "property": "cell", "units": {"volume": "Å³ per atom", "a": "Å"}, "notes": ["A calculated cell leaves out zero-point and thermal expansion, unless its method names them.", "The starting structure is a calculated one from the Materials Project, with 4 atoms in the primitive cell.", "A method without structure_from relaxed the crystal itself. Its time sums all of its runs on this crystal, with any search of magnetic orders. A method with structure_from starts from that ground state, whose runs its time leaves out, and so does one with relaxed_again_from, which then relaxes the crystal by its own method. Runs on elements and free atoms, which many crystals share, are mostly left out too. Machines differ, so like runs' times can differ severalfold. K-points are counted before symmetry."], "calculated": {"the local density approximation": [{"method": "LDA", "program": "our DFT code", "values": {"volume": 13.0, "a": 5.926}, "vCPU_hours": 0.032, "longest_run": "Our DFT code, LDA relaxation (4 atoms, 16×16×16 k-mesh, 5 steps): 7 s on 4 vCPUs (AMD EPYC)"}], "GGAs": [{"method": "AM05", "program": "VASP 6.6.1", "values": {"volume": 13.38, "a": 5.981}}, {"method": "BLYP", "program": "our DFT code", "values": {"volume": 14.95, "a": 6.208}, "vCPU_hours": 0.03, "longest_run": "Our DFT code, BLYP relaxation (4 atoms, 15×15×15 k-mesh, 4 steps): 6 s on 4 vCPUs (AMD EPYC)"}, {"method": "PBE", "program": "our DFT code", "values": {"volume": 14.05, "a": 6.08}, "vCPU_hours": 0.037, "longest_run": "Our DFT code, PBE relaxation (4 atoms, 16×16×16 k-mesh, 5 steps): 11 s on 4 vCPUs (Intel Xeon)"}, {"method": "PBEsol", "program": "our DFT code", "values": {"volume": 13.41, "a": 5.986}, "vCPU_hours": 0.029, "longest_run": "Our DFT code, PBEsol relaxation (4 atoms, 16×16×16 k-mesh, 5 steps): 6 s on 4 vCPUs (AMD EPYC)"}, {"method": "revPBE", "program": "our DFT code", "values": {"volume": 14.35, "a": 6.124}, "vCPU_hours": 0.028, "longest_run": "Our DFT code, revPBE relaxation (4 atoms, 15×15×15 k-mesh, 5 steps): 6 s on 4 vCPUs (AMD EPYC)"}, {"method": "RPBE", "program": "our DFT code", "values": {"volume": 14.46, "a": 6.138}, "vCPU_hours": 0.028, "longest_run": "Our DFT code, RPBE relaxation (4 atoms, 15×15×15 k-mesh, 5 steps): 6 s on 4 vCPUs (AMD EPYC)"}], "GGAs with dispersion forces": [{"method": "BEEF-vdW", "program": "VASP 6.6.1", "values": {"volume": 14.37, "a": 6.126}}, {"method": "optB86b-vdW", "program": "VASP 6.6.1", "values": {"volume": 13.72, "a": 6.033}}, {"method": "optB88-vdW", "program": "VASP 6.6.1", "values": {"volume": 14.04, "a": 6.079}}, {"method": "PBE+D3", "program": "our DFT code", "values": {"volume": 13.39, "a": 5.983}, "vCPU_hours": 0.031, "longest_run": "Our DFT code, PBE+D3 relaxation (4 atoms, 16×16×16 k-mesh, 5 steps): 7 s on 4 vCPUs (AMD EPYC)"}, {"method": "rev-vdW-DF2", "program": "VASP 6.6.1", "values": {"volume": 13.78, "a": 6.042}}, {"method": "revPBE+D3", "program": "our DFT code", "values": {"volume": 13.06, "a": 5.935}, "vCPU_hours": 0.033, "longest_run": "Our DFT code, revPBE+D3 relaxation (4 atoms, 16×16×16 k-mesh, 5 steps): 7 s on 4 vCPUs (AMD EPYC)"}, {"method": "rVV10", "program": "VASP 6.6.1", "values": {"volume": 14.41, "a": 6.132}}, {"method": "vdW-DF-cx", "program": "VASP 6.6.1", "values": {"volume": 13.54, "a": 6.006}}, {"method": "vdW-DF2", "program": "VASP 6.6.1", "values": {"volume": 15.6, "a": 6.296}}, {"method": "vdW-DF3-opt2", "program": "VASP 6.6.1", "values": {"volume": 13.72, "a": 6.033}}], "meta-GGAs": [{"method": "LAK", "program": "VASP 6.6.1", "values": {"volume": 14.51, "a": 6.147}}, {"method": "MS2", "program": "VASP 6.6.1", "values": {"volume": 13.4, "a": 5.985}}, {"method": "r²SCAN", "program": "our DFT code", "values": {"volume": 13.67, "a": 6.025}, "vCPU_hours": 0.051, "longest_run": "Our DFT code, r²SCAN relaxation (4 atoms, 16×16×16 k-mesh, 5 steps): 11 s on 4 vCPUs (AMD EPYC)"}, {"method": "r²SCAN", "program": "VASP 6.6.1", "values": {"volume": 13.69, "a": 6.029}}, {"method": "r²SCAN+D3", "program": "our DFT code", "values": {"volume": 13.38, "a": 5.983}, "vCPU_hours": 0.046, "longest_run": "Our DFT code, r²SCAN+D3 relaxation (4 atoms, 16×16×16 k-mesh, 5 steps): 14 s on 4 vCPUs (Intel Xeon)"}, {"method": "r²SCAN+D4", "program": "our DFT code", "values": {"volume": 13.55, "a": 6.007}, "vCPU_hours": 0.039, "longest_run": "Our DFT code, r²SCAN+D4 relaxation (4 atoms, 16×16×16 k-mesh, 5 steps): 12 s on 4 vCPUs (Intel Xeon)"}, {"method": "r²SCAN+rVV10", "program": "our DFT code", "values": {"volume": 13.51, "a": 6.001}, "vCPU_hours": 0.062, "longest_run": "Our DFT code, r²SCAN+rVV10 single point with band energies (4 atoms, 9×9×9 k-mesh, bands at 145 k-points): 8 s on 4 vCPUs (Intel Xeon)"}, {"method": "SCAN", "program": "VASP 6.6.1", "values": {"volume": 13.42, "a": 5.989}}], "hybrid functionals": [{"method": "B3LYP", "program": "our DFT code", "values": {"volume": 14.39, "a": 6.129}, "vCPU_hours": 0.78, "longest_run": "Our DFT code, B3LYP single point (4 atoms, 432 k-points, spin-polarised): 58 s on 16 vCPUs (Intel Xeon)"}, {"method": "HSE06", "program": "our DFT code", "values": {"volume": 13.62, "a": 6.018}, "vCPU_hours": 0.74, "longest_run": "Our DFT code, HSE06 relaxation (4 atoms, 432 k-points, 3 steps): 65 s on 16 vCPUs (AMD EPYC)"}, {"method": "HSE06+D3", "program": "our DFT code", "values": {"volume": 12.88, "a": 5.906}, "vCPU_hours": 0.7, "longest_run": "Our DFT code, HSE06+D3 relaxation (4 atoms, 432 k-points, 5 steps): 66 s on 16 vCPUs (AMD EPYC)"}, {"method": "HSEsol", "program": "our DFT code", "values": {"volume": 13.24, "a": 5.962}, "vCPU_hours": 1.0, "longest_run": "Our DFT code, HSEsol relaxation (4 atoms, 432 k-points, 6 steps): 1.8 min on 16 vCPUs (AMD EPYC)"}, {"method": "PBE0", "program": "our DFT code", "values": {"volume": 13.63, "a": 6.019}, "vCPU_hours": 1.5, "longest_run": "Our DFT code, PBE0 single point (4 atoms, 432 k-points, spin-polarised): 2.4 min on 16 vCPUs (Intel Xeon)"}, {"method": "r²SCAN0", "program": "our DFT code", "values": {"volume": 13.42, "a": 5.988}, "vCPU_hours": 1.2, "longest_run": "Our DFT code, r²SCAN0 relaxation (4 atoms, 432 k-points, 4 steps): 83 s on 16 vCPUs (Intel Xeon)"}, {"method": "r²SCANh", "program": "our DFT code", "values": {"volume": 13.56, "a": 6.009}, "vCPU_hours": 0.89, "longest_run": "Our DFT code, r²SCANh relaxation (4 atoms, 432 k-points, 4 steps): 1.9 min on 16 vCPUs (AMD EPYC)"}]}, "without_a_value": [{"methods": ["revTPSS in VASP"], "why": "Our set-up doesn't run it."}, {"methods": ["OFR2 in VASP"], "why": "Our set-up doesn't run it."}]}